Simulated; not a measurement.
{"formula": "NpBr3F", "space_group": "Ima2", "property": "effective masses", "method": {"name": "r²SCAN+rVV10 without spin–orbit coupling or phonons, as the bare bands' conductivity masses, averaged over each edge's carriers at 300 K", "program": "The DFT code and BoltzTraP2 26.3.1"}, "notes": ["A carrier's mass is the harmonic mean over directions.", "The distance to the next band is the least at one k-point, among the states within 0.1 eV of the edge.", "A density-of-states mass is that of one band with both spins which would hold as many carriers.", "The moments are held in their order, which a real crystal may have lost at 300 K. Another order, even of nearly the same energy, can halve or double a heavy mass.", "In reality an actinide's 5f bands are much changed by spin–orbit coupling and by correlation, which are left out, so the figures for any edge that is made of them are only a rough guide.", "Coordinates of k are in the reciprocal axes of the conventional cell.", "The remaining notes are on the crystal's structure and ground state.", "A partly filled 5f shell has several states in r²SCAN, and a calculation can end in one that is up to 0.1 eV per atom above the lowest, with another gap and another ranking of the magnetic orders.", "The ground state's moments on neptunium are the spins alone, without the orbital moments that spin–orbit coupling brings. The real moments on neptunium, and their order, may be quite different, or they may vanish.", "r²SCAN puts the filled 5f levels of neptunium too high and the empty ones too low, so the real gap may be much wider than r²SCAN's, as it was by 1.5 to 2 eV in our tests of three dioxides.", "r²SCAN+rVV10 can choose the wrong magnetic order, or give one to a crystal that really has none."], "caution": "Some of these results are doubtful; see the notes after them.", "values": {"electron_mass_mₑ": 11, "electron_masses_by_direction_mₑ": {"along a": 7.7, "along c": 14, "along b": 16}, "electron_density_of_states_mass_mₑ": 5.9, "effective_density_of_conduction_states_at_300_K_per_cm3": 3.6e+20, "conduction_bottom_at": "zone-boundary point k = (1, 0, 0)", "distance_to_the_next_conduction_band_of_its_spin_eV": 0.06, "distance_to_the_conduction_bottom_of_the_other_spin_eV": 0.83, "hole_mass_mₑ": 3.5, "hole_masses_by_direction_mₑ": {"along a": 1.7, "along b": 5.4, "along c": 12}, "hole_density_of_states_mass_mₑ": 4.0, "effective_density_of_valence_states_at_300_K_per_cm3": 2e+20, "valence_top_at": "zone-boundary point k = (0, 0.5, 0.5)", "distance_to_the_next_valence_band_of_its_spin_eV": 0.06, "distance_to_the_valence_top_of_the_other_spin_eV": 0.39}, "structure": {"cell": {"a": 8.788, "b": 7.957, "c": 8}, "sites": [["Np", "4b", 0.25, 0.069, 0], ["Br", "4b", 0.25, 0.0763, 0.3461], ["Br", "8c", 0.0502, 0.7143, 0.5312], ["F", "4b", 0.25, 0.0285, 0.7506]], "relaxed_in": "r²SCAN+rVV10", "starting_structure": "a calculated one from the Alexandria database"}, "ground_state": {"method": "r²SCAN+rVV10", "program": "dft", "energy_above_hull_meV_per_atom": 45, "magnetic_order": "ferromagnetic"}, "notes_on_the_results": {"notes": ["The gap of these bands, 1.10 eV, is well under HSE06's, 2.43, so their edges may be other states than the real ones, or have other shapes."], "on_the_method": {"known_error": "We have no test on magnets or on bands as narrow as its electrons' and holes', whose masses depend strongly on the functional, and whose real carriers often hop as small polarons."}}, "run_times": {"this_property": ["r²SCAN+rVV10 single point with band energies, 5 runs (10 atoms, 192 k-points, spin-polarised): from 2.9 min (bands at 38 k-points) to 6.3 min (bands at 320 k-points) on 16 vCPUs (Intel Xeon), summing to 24 min.", "BoltzTraP2, band interpolation and Boltzmann transport (10 atoms, 14 bands, 445 irreducible k-points): 8 s on 4 vCPUs (AMD EPYC).", "Together these used 6.4 vCPU-hours."]}}